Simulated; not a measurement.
{"formula": "Ac3Al4Sn2", "space_group": "C2/m", "property": "optical response and colour of a metal", "method": {"name": "r²SCAN", "program": "dft", "known_error": "In our tests on 21 metals, its reflectance near 633 nm missed the measured one by 4 percentage points in the median, but by 19 to 28 in copper, TiN and AuAl₂, and in an earlier test by 38 in VN."}, "notes": ["The spectrum is that of independent particles, without local fields or spin–orbit coupling. The free electrons' damping isn't calculated, but taken as 0.1 eV. The transitions between bands are smeared by 0.1 eV, and their lifetimes, which would smooth peaks and dips, are left out.", "A reflectance is a flat surface's at normal incidence, and the colour is that of its mirror reflection in daylight. They and ε are means over polarisations. The film is free-standing and has that mean ε, and the sunlight is AM1.5G. The sphere is far smaller than the wavelength, and a value for a range is a mean over photon energy. The dip is the lowest clear local minimum from 390 to 750 nm, and its place is only rough.", "The lowest plasmon is taken as the first energy at which ε₁ rises through zero with an ε₂ under 2, or under 5 if that zero is sharp. The strongest peak of energy loss can lie far higher. Over 8 eV ε₁ often grazes zero, so the plasmon can be many eV wide, and another zero could have counted. Its energy hasn't been tested against measurement."], "structure": {"cell": {"a": 12.41, "b": 4.564, "c": 9.242, "beta": 98.75}, "sites": [["Ac", "2a", 0, 0, 0], ["Ac", "4i", 0.3351, 0, 0.3304], ["Al", "4i", 0.0491, 0, 0.3901], ["Al", "4i", 0.2714, 0, 0.949], ["Sn", "4i", 0.3852, 0, 0.7216]], "relaxed_in": "r²SCAN", "starting_structure": "a calculated one from the Alexandria database"}, "values": {"unscreened_plasma_energy_of_free_electrons_eV": 3.17, "least_unscreened_plasma_energy_over_polarisations_eV": 2.55, "polarisation_of_plasmon_and_onset": "in the direction in which the crystal conducts best", "lowest_plasmon_eV": 12.24, "interband_onset_eV": null, "reflectance_percent": {"450 nm": 49, "550 nm": 47, "633 nm": 54, "650 nm": 55}, "permittivity_at_633_nm": {"ε1": -1.4, "ε2": 18}, "dip_in_reflectance": {"wavelength_nm": 530, "reflectance_percent": 47}, "interband_ε2": {"0.5 eV": 13, "0.75 eV": 17, "1 eV": 26, "1.25 eV": 35, "1.5 eV": 30, "2 eV": 17, "3 eV": 16, "5 eV": 6.4}, "plasmonic_quality_−ε1/ε2_at_633_nm": 0.07, "colour_CIELAB": {"L*": 75, "a*": 4, "b*": 0, "C*": 4}, "sunlight_absorbed_by_an_opaque_piece_percent": 46, "daylight_through_a_10_nm_film_percent": 27, "width_of_hyperbolic_range_eV": 0.0, "absorption_of_a_small_sphere_in_water_um2_per_um3": {"400 to 700 nm": 15, "700 to 1350 nm": 4.1}, "mean_interband_ε2_from_800_to_2500_nm": 25}, "ground_state": {"method": "r²SCAN", "program": "dft", "energy_above_hull_meV_per_atom": 0, "magnetic_order": "none"}, "notes_on_the_results": {"notes": ["The free electrons' plasma energy is 3.17 eV (3.4 along b, 3.4 at 29° from c and 2.6 at 38° from a). The plasmon is given for light polarised in the direction in which the crystal conducts best. That polarisation's ε₁ first rises through zero at 0.62 eV, but with an ε₂ of 15 that is too damped to count as a plasmon. The lowest zero that is sharp, or has little loss, is the plasmon at 12.24 eV.", "Up to 8 eV, the mean ε₂ of the transitions between bands has a local peak of 36 at 1.3 eV. For light polarised in the direction in which the crystal conducts best, the ε₂ of the transitions between bands is already over 1 at 0.3 eV, the lowest energy that is looked at, so no onset is given. A clear window, in which it stays under 1 just above the plasmon, is looked for only where the plasmon lies under 5 eV.", "At 633 nm, by axis, ε is −3.1 + 21i at 33° from c, −1.8 + 14i at 42° from a and 0.90 + 20i along b. Depending on the polarisation, the reflectance runs from 51 to 57%, a contrast of 6 points.", "The absorption of a small sphere of it in water has no strong, clear peak between 0.5 and 5 eV, but rises to 85 μm² per μm³ by 5 eV. The sphere's plasmon needs ε₁ near −3.5 and a small ε₂.", "From 2.84 eV to 3.79 eV, ε₁ is negative for one polarisation and positive for another, and that is the widest of several such stretches. But to count as hyperbolic it has to be larger in size than ε₂ in both, and no such range is 0.05 eV wide. Within that stretch it comes nearest at 3.34 eV, where ε is −4.1 + 18i at 32° from c and 2.5 + 10i at 40° from a."]}, "run_times": {"this_property": ["r²SCAN single point with independent-particle optics (9 atoms, 240 k-points, 107 empty bands, k·p interpolation between the k-points): 94 min on 4 vCPUs (Intel Xeon)."]}}